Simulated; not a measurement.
{"formula": "CuScTe2", "space_group": "R3m", "property": "electric field gradients and quadrupole couplings", "method": {"name": "r²SCAN+rVV10", "program": "dft", "known_error": "In our tests on 74 crystals, 83 quadrupole couplings of various elements lay typically 10% from the measured ones, and within 25% four times in five, though small ones can be far off."}, "notes": ["The gradients are for atoms at rest. Vzz is the tensor's principal value of largest size. A coupling is the size of eQVzz/h, for the isotope's tabulated quadrupole moment Q (Stone, IAEA, INDC(NDS)-0833, 2021). A site's number counts its element's sites in the structure's order.", "Spin–orbit coupling is left out, which can move the gradients at and beside Te. In our tests it moved some heavy elements' by next to nothing, and Bi's in Bi₂Se₃ by over half.", "The remaining notes are on the crystal's structure and ground state.", "r²SCAN+rVV10 puts Cu's and Ag's filled d levels too high, so such a compound's gap is typically 0.6 to 1.1 eV too narrow, and can close.", "With spin–orbit coupling a gap in r²SCAN+rVV10 is usually too narrow, so it needn't be nearer the real one than the gap without."], "structure": {"cell": {"a": 4.172, "c": 20.705}, "sites": [["Cu", "3a", 0, 0, 0], ["Sc", "3a", 0, 0, 0.135], ["Te", "3a", 0, 0, 0.3793], ["Te", "3a", 0, 0, 0.8772]], "relaxed_in": "r²SCAN+rVV10", "starting_structure": "a guess, made by putting other elements into another crystal's structure, and relaxing or resizing it with learned potentials"}, "values": {"sites": {"Cu": {"Vzz_1e21_V_per_m2": 0.41, "asymmetry": 0.0, "Vzz_axis": "along c (along its bonds to Sc and Te)", "isotope": "63Cu", "quadrupole_coupling_size_MHz": 2.16, "highest_NQR_line_MHz": 1.08}, "Sc": {"Vzz_1e21_V_per_m2": -1.58, "asymmetry": 0.0, "isotope": "45Sc", "quadrupole_coupling_size_MHz": 8.39, "highest_NQR_line_MHz": 1.8}, "Te1": {"Vzz_1e21_V_per_m2": -10.8, "asymmetry": 0.0}, "Te2": {"Vzz_1e21_V_per_m2": 9.47, "asymmetry": 0.0}}}, "ground_state": {"method": "r²SCAN+rVV10", "program": "dft", "energy_above_hull_meV_per_atom": 8, "magnetic_order": "none"}, "notes_on_the_results": {"notes": ["By Löwdin's projections, Cu's d orbitals hold 9.81 electrons, and dxy + dx²−y² − (dxz + dyz)/2 − dz² is +0.05, with z along the axis of Vzz. These counts move charge from anions to cations, so they compare only between sites with like neighbours, and to about 0.03 electron. A positive imbalance makes Vzz more positive, but uneven p orbitals, which aren't counted, often outweigh it."]}, "run_times": {"this_property": ["r²SCAN+rVV10 single point with electric field gradients (4 atoms, 392 k-points): 15 s on 4 vCPUs (AMD EPYC).", "r²SCAN+rVV10 single point (4 atoms, 392 k-points): 17 s on 4 vCPUs (AMD EPYC).", "Together these used 2.1 vCPU-minutes."]}}